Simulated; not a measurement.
{"formula": "LiGd3S4", "space_group": "Pm-3m", "property": "band gap", "method": {"name": "HSE06, without phonons or spin–orbit coupling", "program": "dft", "known_error": "In our tests HSE06 left no gap in two magnets that are measured to have one of about 1 eV or more."}, "notes": ["The calculation keeps the crystal's symmetry, so it could miss a gap that needs orbitals or charges to order, or atoms to pair.", "The remaining notes are on the crystal's structure and ground state.", "r²SCAN can choose the wrong magnetic order in a metal."], "caution": "The crystal's structure or ground state is in some doubt; see the notes after the results.", "values": {"band_gap_eV": 0.0}, "structure": {"cell": {"a": 5.55}, "sites": [["Li", "1a", 0, 0, 0], ["Gd", "3c", 0, 0.5, 0.5], ["S", "1b", 0.5, 0.5, 0.5], ["S", "3d", 0.5, 0, 0]], "relaxed_in": "r²SCAN", "starting_structure": "a guess, made by putting other elements into another crystal's structure, and relaxing or resizing it with learned potentials"}, "ground_state": {"method": "r²SCAN", "program": "dft", "energy_above_hull_meV_per_atom": 0, "band_gap_eV": 0.0, "magnetic_order": "antiferromagnetic"}, "notes_on_the_results": {"notes": ["The remaining notes are on the crystal's structure and ground state.", "In its magnetic order, a distortion strains the crystal by up to 0.4%, which is averaged out in the structure that is given."]}, "run_times": {"this_property": ["HSE06 single point with band energies (16 atoms, 50 k-points, bands at 5 k-points, spin-polarised): 45 s on 16 vCPUs (Intel Xeon).", "HSE06 single point with band energies (16 atoms, 50 k-points, bands at 5 k-points, spin-polarised): 71 s on 32 vCPUs (Intel Xeon).", "PBEsol+U single point, 2 runs (16 atoms, 2×2×2 k-mesh, spin-polarised): 8 to 9 s each on 4 vCPUs (Intel Xeon).", "PBEsol+U search for the lowest filling of the orbitals (16 atoms, 2×2×2 k-mesh, spin-polarised, light settings): 81 s on 4 vCPUs (Intel Xeon).", "Together these used 56 vCPU-minutes."]}}